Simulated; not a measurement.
{"formula": "Ag2TiV2Te6", "space_group": "C2/m", "property": "plasma frequency and Fermi velocity", "method": {"name": "r²SCAN+rVV10", "program": "The DFT code and BoltzTraP2 26.3.1", "known_error": "In our tests on 28 metals, its plasma frequencies missed the measured ones by 13% in the median and were mostly too high, most of all in the magnets Fe and FeSn, at 1.7 and 2.6 times the measured."}, "notes": ["BoltzTraP2 interpolated the bands from 582 irreducible k-points. The sums over the Fermi surface are at 300 K, without spin–orbit coupling. The plasma frequency is Drude's, unscreened. All electrons are taken to have one mean free path λ, which isn't calculated. Correlations that make electrons heavier are left out.", "These are the figures of the magnetic order that is given, and can change much with that order.", "The remaining notes are on the crystal's structure and ground state.", "r²SCAN+rVV10 can give a metal moments that are too large, or that the real one lacks, and can choose the wrong order."], "caution": "The crystal's structure or ground state is in some doubt; see the notes after the results.", "structure": {"cell": {"a": 6.708, "b": 11.536, "c": 7.576, "beta": 106.02}, "sites": [["Ag", "4g", 0, 0.1821, 0], ["Ti", "2c", 0, 0, 0.5], ["V", "4h", 0, 0.3522, 0.5], ["Te", "4i", 0.2541, 0, 0.2573], ["Te", "8j", 0.23, 0.1717, 0.7181]], "relaxed_in": "r²SCAN+rVV10", "starting_structure": "a calculated one from the Alexandria database"}, "values": {"plasma_frequency_eV": 1.42, "rms_fermi_velocity_1e5_m_per_s": 2.81, "resistivity_times_mean_free_path_1e-16_ohm_m2": 91.7, "lowest_plasma_frequency_eV": 0.7, "highest_plasma_frequency_eV": 1.68, "resistivity_times_mean_free_path_along_best_axis_1e-16_ohm_m2": 68.6, "resistivity_times_mean_free_path_along_worst_axis_1e-16_ohm_m2": 171, "spin_polarisation_of_current_percent": -61}, "ground_state": {"method": "r²SCAN+rVV10", "program": "dft", "energy_above_hull_meV_per_atom": 106, "magnetic_order": "ferromagnetic", "kind_of_order_is_decided_in_this_method": false}, "notes_on_the_results": {"notes": ["The plasma frequency is 1.68 eV along b, 1.64 at 3° from a and 0.70 at 3° from the normal to the ab plane, with a root mean square of 1.42.", "The resistivity times λ is 68.6 × 10⁻¹⁶ Ω m² at 12° from a, 81.3 along b and 171 at 12° from the normal to the ab plane, with a harmonic mean of 91.7.", "The mean plasma frequency is 0.63 eV for the majority spin and 1.27 eV for the minority spin, which add in squares. In these sums the two spins have 0.20 and 0.05 states per eV and atom, with root-mean-square velocities of 1.37 and 5.90 × 10⁵ m/s. With one relaxation time, the current's spin polarisation is 61%, in favour of the minority spin.", "The remaining notes are on the crystal's structure and ground state.", "The magnetic order is undecided, since the lowest states are too close to rank with confidence."]}, "run_times": {"this_property": ["r²SCAN+rVV10 single point with band energies, 5 runs (11 atoms, 360 k-points, spin-polarised): from 50 s (bands at 88 k-points) to 3.1 min (bands at 582 k-points) on 16 vCPUs (Intel Xeon), summing to 9.2 min.", "BoltzTraP2, band interpolation and Boltzmann transport, 3 runs (11 atoms, 9 bands): from 4 s (88 irreducible k-points) to 5 s (582 irreducible k-points) on 4 vCPUs (AMD EPYC), summing to 13 s.", "Together these used 2.5 vCPU-hours."]}}